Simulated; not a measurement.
{"formula": "LiCr2F6", "space_group": "Pc", "property": "magnetic ordering temperature, exchange couplings and magnons", "method": {"name": "r²SCAN+U (U = 1 eV on Cr) fit to collinear orders' energies, with a classical Monte Carlo", "program": "The DFT code and UppASD 6.0.2", "known_error": "On oxides and fluorides with a U it was mostly too low, and came within a quarter of the measured ordering temperature for 7 of 9 in our first test but only 1 of 11 in a second, where it gave 0.1 to 2 times the measured one, and it was far too high for a ferromagnetic iodide."}, "notes": ["The couplings are from the energies of collinear orders, with the relaxed crystal held. 22 runs were made, in cells of up to 72 atoms. The k-meshes have 24 to 48 points.", "The Curie–Weiss temperature is much rougher than an ordering temperature, and can have the wrong sign where couplings compete.", "A coupling's neighbours are the number of such pairs that an atom of its first site has, on average.", "With a U the couplings and magnons may still be too strong. Classical spins order too low, which can hide that in the temperature.", "An element's sites are numbered as they come in the structure.", "The remaining notes are on the crystal's structure and ground state.", "In our tests on five chlorides and bromides, the gap in r²SCAN with a U was up to 1.5 eV too narrow. We have tested no fluoride, whose gap may be several eV too narrow.", "r²SCAN+U can choose the wrong magnetic order, or give one to a crystal that really has none.", "With a U, an order of the d orbitals can distort a crystal far more than it really does."], "caution": "Some of these results are doubtful; see the notes after them.", "values": {"curie_temperature_K": 36, "mean_field_temperature_K": 61, "curie_weiss_temperature_K": 59, "model_keeps_the_order": true, "magnon_bandwidth_meV": 18, "spin_wave_stiffness_meV_Å2": 15, "exchange_stiffness_pJ_per_m": 0.41, "mean_spins_with_what_they_induce_μB": {"Cr1": 3.0, "Cr2": 4.0}, "chief_couplings": [{"pair": "Cr1–Cr2", "distance_Å": 3.16, "neighbours": 1, "J_meV": 6.86}, {"pair": "Cr1–Cr2", "distance_Å": 3.54, "neighbours": 1, "J_meV": 0.85}, {"pair": "Cr1–Cr2", "distance_Å": 3.61, "neighbours": 1, "J_meV": 1.81}, {"pair": "Cr1–Cr2", "distance_Å": 3.66, "neighbours": 1, "J_meV": 1.08}, {"pair": "Cr1–Cr2", "distance_Å": 3.72, "neighbours": 1, "J_meV": 4.68}, {"pair": "Cr1–Cr2", "distance_Å": 5.67, "neighbours": 1, "J_meV": 0.16}, {"pair": "Cr2–Cr2", "distance_Å": 4.66, "neighbours": 2, "J_meV": 0.37}]}, "structure": {"cell": {"a": 4.643, "b": 4.662, "c": 10.335, "beta": 114.66}, "sites": [["Li", "2a", 0, 0.2329, 0], ["Cr", "2a", 0.3261, 0.2639, 0.3356], ["Cr", "2a", 0.6622, 0.2545, 0.6715], ["F", "2a", 0.0462, 0.0189, 0.8448], ["F", "2a", 0.271, 0.4715, 0.4804], ["F", "2a", 0.3682, 0.0565, 0.1798], ["F", "2a", 0.6235, 0.4434, 0.8356], ["F", "2a", 0.6704, 0.0788, 0.4937], ["F", "2a", 0.9809, 0.4449, 0.1769]], "relaxed_in": "r²SCAN+U (U = 1 eV on Cr)", "starting_structure": "a calculated one from the Alexandria database"}, "ground_state": {"method": "r²SCAN+U", "program": "dft", "energy_above_hull_meV_per_atom": 6, "magnetic_order": "ferromagnetic"}, "notes_on_the_results": {"notes": ["They are fitted to E = −Σ J e·e over pairs of unit vectors, so a positive J favours parallel spins. There are 16 couplings, out to 5.7 Å, which take in those of longer bonds. Of the couplings, 9 are too small to tell from none, and taken as none. The fit has no separate term for one bond within that reach, at 5.71 Å, so its coupling is either missing or taken in by others. The fit misses the energies by 0.13 meV per spin, where those energies span 15 meV per spin. With only 7 of the couplings it misses by 0.23, so the others may be standing in for something else, and the results are rough.", "All of one atom's couplings add up to: Cr1 +15.4, Cr2 +16.2 meV.", "In the model this order is stable against every small turn, so no spiral, canting or other order lies lower.", "The magnons are from linear spin-wave theory without anisotropy. Their stiffness is the geometric mean of three principal values that run from 8.0 to 27 meV Å².", "With the same couplings, quantum spins that all had one S would have mean-field and Curie–Weiss temperatures (S + 1)/S times as large as these classical ones. But the model's moments differ in size, and if the real spins do too, no such factor holds.", "The remaining notes are on the crystal's structure and ground state.", "The crystal's relaxation began in space group P4_2/mnm with 18 atoms in the primitive cell, and didn't keep that symmetry.", "The lowest calculated mixture of competing phases rests on the fitted energy of Cr, with which that metal's compounds are usually off by 0.1 eV for each of its atoms, and seldom by over 0.3. Alloys and other metal-rich compounds of Cr are left out in r²SCAN+U, and one of them might lower the mixture."]}, "run_times": {"this_property": ["r²SCAN+U single point, 22 runs (spin-polarised): from 21 s (36 atoms, 48 k-points) to 2.3 min (72 atoms, 40 k-points) on 16 vCPUs, summing to 18 min.", "UppASD, classical Heisenberg Monte Carlo temperature scan with the model's ground state and spin waves (8 spins and 28 couplings per cell, supercells of some thousands of spins): 16 s on 16 vCPUs (Intel Xeon).", "Together these used 4.9 vCPU-hours."]}}